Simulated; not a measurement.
{"formula": "NbV2O6", "space_group": "P1", "property": "altermagnetism and spin splitting", "method": {"name": "r²SCAN+U (U = 1 eV on V)", "program": "dft", "known_error": "Its classing of a given order agreed with a second analysis for all 137 antiferromagnets in our tests, so it is as sure as the calculated order and structure."}, "notes": ["The remaining notes are on the crystal's structure and ground state.", "In our tests on oxides, the gap in r²SCAN with a U missed measured ones by 0.5 eV on average, and was about as often too wide as too narrow.", "r²SCAN+U can choose the wrong magnetic order, or give one to a crystal that really has none."], "values": {"is_altermagnet": false, "largest_spin_moment_within_a_sphere_μB": 1.45}, "structure": {"cell": {"a": 3.711, "b": 5.093, "c": 6.162, "alpha": 67.98, "beta": 78.98, "gamma": 73.45}, "sites": [["Nb", "1a", 0, 0, 0], ["V", "1a", 0.3406, 0.2133, 0.3736], ["V", "1a", 0.9688, 0.6927, 0.5639], ["O", "1a", 0.1274, 0.277, 0.6838], ["O", "1a", 0.1777, 0.6304, 0.2644], ["O", "1a", 0.4741, 0.1386, 0.0553], ["O", "1a", 0.4928, 0.7565, 0.5475], ["O", "1a", 0.892, 0.1128, 0.3434], ["O", "1a", 0.9295, 0.7655, 0.857]], "relaxed_in": "r²SCAN+U (U = 1 eV on V)", "starting_structure": "a calculated one from the Alexandria database"}, "ground_state": {"method": "r²SCAN+U", "program": "dft", "energy_above_hull_meV_per_atom": 67, "magnetic_order": "antiferromagnetic"}, "notes_on_the_results": {"notes": ["In the calculated order, spins are parallel out to 3.01 Å, and opposed in all of the V1–V2 pairs at 3.07 Å and in all of the V1–V1 pairs at 3.71 Å. An element's sites are numbered as they come in the structure. The real crystal's pattern can be another.", "It isn't an altermagnet, since a translation takes one spin's atoms to the other's, which makes the two spins' bands the same at every k-point. None of the orders that were searched is one."]}}